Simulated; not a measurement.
{"material": "amorphous HfAl₂O₅", "defect": "Ge in place of Al", "method": "These results are calculated by density functional theory, in the hybrid HSE06 unless a key names another functional. The film is modelled by 6 periodic cells, with no surface, which were chosen from 8 for a low energy and a wide gap. First the learned potential PET-MAD-S 1.6 quenched them from the melt at about 70 K/ps, with springs to keep hot anions from pairing. r²SCAN then aged each by keeping whichever of over 100 local disturbances lowered it, and r²SCAN+rVV10 relaxed it to zero stress. Plain r²SCAN then relaxed its atoms once more. Each site is a random Al atom of a cell. The film only relaxes about the defect, and isn't melted or annealed with it, so an impurity that was there during growth may be bonded otherwise. Our plane-wave PAW DFT code relaxed each charge at fixed volume and spin, first in r²SCAN (500 eV) from distorted starts and from the neighbouring charges' structures, and then in HSE06 (450 eV) from the best of those, at the k-point (¼, ¼, ¼), with Γ too for the band edges. Spin–orbit coupling and zero-point motion are left out. Charged cells have Kumagai and Oba's correction, and vertical levels that of Gake et al., both in our own code, with the film's dielectric constants from perturbation theory in r²SCAN, at Γ in one to three of its cells.", "known_error": "In our tests, mostly on vacancies, H and main-group guests in oxides and nitrides, a site's thermodynamic level in HSE06 moved by 0.05 eV in VASP at the same structures (root mean square), by 0.2 in a cell four times as large, and by 0.2 with 60% more starts, which moved a mean of six sites by 0.1. Most hardly moved, and a few by 1 eV or more. Those starts moved HSE06's vertical levels by 0.4 eV, and formation energies in both HSE06 and r²SCAN by 0.2, apart from two sites in Si₃N₄. Where we compared them, HSE06's gaps of such cells lay from about 1.5 eV under measured ones (SiO₂ and AlN) to about 1 over (Nb₂O₅), so whether a level near an edge is in a real film's gap isn't settled.", "check_against_measurements": "In HSE06, eleven vertical levels in amorphous oxides were 0.9 eV from measured absorption, photoemission and detrapping energies (root mean square), which misses our bar of 0.6, though an absorption also has the attraction that these leave out. The error in a change was 1.2 eV, against 2.1 for predicting none. HSE06's thermodynamic levels in two silicate glasses failed against redox potentials in melts: under 80% of pairs were in order, and changes were worse than predicting none. A melt compensates each charge and these cells don't, and the errors follow the defect's charge, by about 1 eV for each unit.", "definitions": "A level is the Fermi level at which two relaxed charges are equal in energy, whatever barrier lies between them. A vertical level keeps the atoms of its first charge, and has no attraction between electron and hole. Each method's edges are its own highest filled and lowest empty levels of the same cell with nothing added. They can be tail states, and they and the film's own traps can lie on the miscoordinated atoms that a fast quench leaves. U is the level at which a charge gains an electron less that at which it loses one. It is given only at sites where every carrier is on or beside the defect, and the spin on the Ge changes in both steps with no bond between anions made or broken, so its mean needn't be the difference of the mean levels. A carrier counts as spread if under about half of it lies in a sphere of 15 atoms' volume. So small a cell can't hold a shallow, hydrogen-like state. A state with no unpaired electron is spin-restricted. Each method has its own state of each charge, which is the lowest that it found, except that one with a spread carrier has to be 0.7 eV lower to count, and one with a carrier trapped elsewhere 0.5 eV. Charges that weren't tried can be lower, as the film itself can trap further carriers. A bond is any contact within 0.45 Å of the covalent radii's sum that no third atom bridges at over 80°. Formation energies have the Fermi level at the method's own valence edge, and exchange atoms with Ge and fcc Al. They leave out what the glass itself gained, where undoing the defect shows a gain. If the Ge held all the change, its formal valence would be the charge plus 3. An atom's spin or share is that in its Voronoi cell.", "charges_tried": ["+1", "0", "−1"], "site": "2 of 6", "place_angstrom": [5.25, 9.54, 4.17], "bonds_of_the_Al_that_was_there_in_r2scan": "O at 1.74, O at 1.76, O at 1.78, O at 1.79 Å", "the_host_cells_atoms_by_number_of_bonds_in_r2scan": {"Al": {"4": 13, "5": 8, "6": 7}, "Hf": {"6": 6, "7": 7, "8": 1}, "O": {"2": 2, "3": 49, "4": 19}}, "structure_before_relaxing_made_from_the_r2scan_host": {"lattice_angstrom": [[10.732, -0.236, -0.228], [-0.23, 10.615, 0.02], [-0.227, 0.023, 10.949]], "positions_angstrom": {"Al1": [4.7, 9.43, 9.65], "Al2": [2.92, 1.14, 8.83], "Al3": [5.49, 3.4, 0.52], "Al4": [5.31, 6.59, 3.25], "Al5": [2.24, 4.52, 8.93], "Al6": [5.73, 9.26, 7.14], "Al7": [6.22, 8.2, 0.74], "Al8": [2.58, 7.55, 4.81], "Al9": [9.05, 7.23, 0.06], "Al10": [7.95, 2.32, 3.15], "Al11": [4.5, 2.11, 3.25], "Al12": [7.86, 7.38, 3.32], "Al13": [5.04, 6.18, 6.59], "Al14": [5.91, 1.43, 9.15], "Al15": [9.43, 2.27, 7.7], "Al16": [-0.6, 1.37, 5.15], "Al17": [4.65, 0.27, 1.13], "Al18": [2.67, 4.89, 3.55], "Al19": [5.08, 3.78, 8.22], "Al20": [10.55, 3.86, 3.59], "Al21": [0.62, 2.43, 10.45], "Al22": [8.09, 4.91, 1.52], "Al23": [1.06, 1.83, 2.57], "Al24": [8.66, 4.99, 9.36], "Al25": [5.43, 4.01, 4.84], "Al26": [6.66, 6.83, 8.88], "Al27": [0.74, 5.28, 6.14], "Hf28": [8.53, -0.19, 9.1], "Hf29": [0.55, 10.45, 7.16], "Hf30": [2.9, 3.01, 6.3], "Hf31": [6.69, 1.67, 5.87], "Hf32": [3.79, 6.57, 0.07], "Hf33": [2.6, 7.97, 8.03], "Hf34": [10.46, 7.96, 4.89], "Hf35": [9.47, 9.7, 1.72], "Hf36": [1.23, 9.52, 10.48], "Hf37": [2.37, 10.08, 3.18], "Hf38": [0.43, 5.35, 0.76], "Hf39": [8.85, 2.06, 0.38], "Hf40": [9.8, 7.6, 8.19], "Hf41": [8.47, 5.2, 6.17], "O42": [7.37, 1.32, 10.04], "O43": [5.61, 3.12, 9.79], "O44": [8.56, 1.0, 2.12], "O45": [9.34, 3.96, -0.15], "O46": [6.26, 10.12, 8.63], "O47": [1.96, 6.53, 0.77], "O48": [9.52, 6.05, 1.44], "O49": [4.96, 7.33, 1.59], "O50": [9.13, 8.64, 3.42], "O51": [10.24, 9.81, 8.72], "O52": [1.07, 6.51, 4.94], "O53": [5.51, 7.72, 10.0], "O54": [2.69, 1.59, 3.19], "O55": [4.2, 3.96, 3.42], "O56": [10.38, 6.22, 6.79], "O57": [1.9, 4.11, 4.96], "O58": [4.45, 4.78, 0.48], "O59": [4.18, 9.16, 7.9], "O60": [0.35, -0.11, 5.1], "O61": [10.02, 4.21, 5.24], "O62": [8.95, 3.92, 7.9], "O63": [4.89, 0.15, 2.99], "O64": [1.16, 4.1, 10.24], "O65": [5.64, 5.45, 8.22], "O66": [8.44, 1.53, 4.71], "O67": [5.61, 9.82, 0.44], "O68": [3.46, 6.46, 3.61], "O69": [-0.24, 8.7, 0.62], "O70": [7.01, 5.95, 2.56], "O71": [1.09, 4.65, 2.64], "O72": [3.33, 3.12, 8.55], "O73": [2.4, 1.25, 7.08], "O74": [1.44, 8.68, 6.45], "O75": [8.18, 8.29, 9.41], "O76": [8.15, 6.2, 7.97], "O77": [7.16, 3.35, 1.19], "O78": [6.3, 2.51, 3.73], "O79": [7.91, 8.2, 1.21], "O80": [7.03, 3.76, 5.82], "O81": [9.57, 8.8, 6.56], "O82": [0.73, 0.12, 2.37], "O83": [0.29, 2.5, 1.15], "O84": [4.73, 2.02, 1.36], "O85": [9.45, 0.06, -0.01], "O86": [5.92, 10.25, 5.67], "O87": [3.42, 6.95, 6.39], "O88": [2.99, 6.09, 9.05], "O89": [5.65, 2.14, 7.56], "O90": [9.93, 6.18, 9.88], "O91": [-0.16, 1.77, 6.82], "O92": [1.49, 4.33, 7.38], "O93": [4.53, 2.18, 5.2], "O94": [6.24, 8.18, 3.67], "O95": [9.89, 1.83, 9.33], "O96": [4.4, 0.63, 9.7], "O97": [8.98, 3.76, 2.75], "O98": [2.82, 10.04, 1.22], "O99": [1.99, 10.06, 8.61], "O100": [8.11, 1.12, 7.39], "O101": [6.15, 7.59, 7.14], "O102": [7.46, 5.95, 10.43], "O103": [1.76, 1.18, 10.21], "O104": [3.13, 8.56, 10.18], "O105": [1.31, 8.53, 3.74], "O106": [0.9, 7.92, 9.18], "O107": [0.13, 2.37, 3.92], "O108": [3.63, 9.02, 4.52], "O109": [5.69, 5.81, 4.9], "O110": [8.69, 6.62, 4.74], "O111": [4.43, 4.34, 6.48], "Ge112": [5.25, 9.54, 4.17]}}, "gap_in_hse06_ev": 5.89, "gap_in_r2scan_ev": 4.81, "levels": [{"charges": "+1/0", "above_valence_edge_in_hse06_ev": 3.89, "below_conduction_edge_in_hse06_ev": 1.99, "above_valence_edge_in_r2scan_ev": 3.0}, {"charges": "0/−1", "above_valence_edge_in_hse06_ev": 3.61, "below_conduction_edge_in_hse06_ev": 2.28, "above_valence_edge_in_r2scan_ev": 2.83}, {"charges": "+1/−1", "above_valence_edge_in_hse06_ev": 3.75, "below_conduction_edge_in_hse06_ev": 2.14, "above_valence_edge_in_r2scan_ev": 2.91}], "vertical_levels": [{"from_charge": "+1", "to_charge": "0", "above_valence_edge_in_hse06_ev": 5.95, "below_conduction_edge_in_hse06_ev": -0.06, "notes_on_hse06": ["Here it lies within the conduction band."]}, {"from_charge": "0", "to_charge": "+1", "above_valence_edge_in_hse06_ev": 1.66, "below_conduction_edge_in_hse06_ev": 4.22}, {"from_charge": "0", "to_charge": "−1", "above_valence_edge_in_hse06_ev": 5.34, "below_conduction_edge_in_hse06_ev": 0.55}, {"from_charge": "−1", "to_charge": "0", "above_valence_edge_in_hse06_ev": 1.9, "below_conduction_edge_in_hse06_ev": 3.99}], "u_by_charge_in_hse06_ev": {"0": -0.29}, "states_in_hse06": [{"charge": "+1", "unpaired_electrons": 0, "lowest_of_the_charges_tried_at_fermi_levels": "below 3.75 eV", "formation_energy_in_r2scan_ev": 2.42, "correction_included_in_hse06_ev": 0.22, "bonds_of_the_added_Ge": "O at 1.74, O at 1.74, O at 1.77, O at 1.78 Å", "unpaired_electrons_tried_in_either_method": [0], "starts": {"HSE06": 1, "r²SCAN": 7}, "largest_force_ev_per_angstrom": 0.03, "relaxed_positions_of_atoms_that_moved_over_0.15_angstrom": {"Al17": [4.62, 0.31, 0.93]}}, {"charge": "0", "unpaired_electrons": 1, "carriers": "on or beside the defect", "formation_energy_in_r2scan_ev": 5.42, "bonds_of_the_added_Ge": "O at 1.82, O at 1.83, O at 1.90, O at 1.97 Å", "atoms_with_most_spin": [{"atom": "Ge112", "spin": 0.48}, {"atom": "O63", "spin": 0.17, "from_the_added_atom_angstrom": 2.0, "bonds": "Al at 1.92, Al at 1.93, Ge at 1.97, Hf at 2.19 Å"}, {"atom": "O94", "spin": 0.14, "from_the_added_atom_angstrom": 1.8, "bonds": "Ge at 1.83, Al at 1.84, Al at 1.86 Å"}, {"atom": "O86", "spin": 0.1, "from_the_added_atom_angstrom": 1.9, "bonds": "Al at 1.75, Ge at 1.90, Hf at 2.11 Å"}], "unpaired_electrons_tried_in_either_method": [1], "starts": {"HSE06": 1, "r²SCAN": 12}, "largest_force_ev_per_angstrom": 0.013, "relaxed_positions_of_atoms_that_moved_over_0.15_angstrom": {"Al12": [7.96, 7.27, 3.28], "Al17": [4.58, 0.37, 0.94], "O63": [4.72, 0.27, 2.85], "O94": [6.35, 8.01, 3.74], "O105": [1.45, 8.59, 3.81], "O108": [3.83, 9.04, 4.37], "Ge112": [5.52, 9.63, 4.0]}}, {"charge": "−1", "unpaired_electrons": 0, "carriers": "on or beside the defect", "lowest_of_the_charges_tried_at_fermi_levels": "above 3.75 eV", "formation_energy_in_r2scan_ev": 8.25, "correction_included_in_hse06_ev": 0.09, "bonds_of_the_added_Ge": "O at 1.89, O at 1.97, O at 2.06, O at 2.21 Å", "other_minima": [{"uncorrected_energy_over_this_in_hse06_ev": 0.24, "unpaired_electrons": 0}], "unpaired_electrons_tried_in_either_method": [0, 2], "starts": {"HSE06": 2, "r²SCAN": 19}, "largest_force_ev_per_angstrom": 0.02, "relaxed_positions_of_atoms_that_moved_over_0.15_angstrom": {"Al8": [2.76, 7.63, 4.75], "Al11": [4.44, 2.17, 3.11], "Al12": [7.98, 7.2, 3.34], "Al17": [4.54, 0.43, 0.91], "Hf37": [2.51, 10.17, 3.09], "O50": [9.26, 8.47, 3.34], "O58": [4.55, 4.85, 0.33], "O63": [4.62, 0.38, 2.73], "O84": [4.64, 2.19, 1.19], "O86": [5.95, 10.25, 5.85], "O94": [6.41, 7.91, 3.81], "O98": [2.72, 10.12, 1.07], "O105": [1.49, 8.62, 3.84], "O108": [3.92, 9.06, 4.26], "O110": [8.81, 6.52, 4.76], "Ge112": [5.75, 9.68, 3.88]}}]}